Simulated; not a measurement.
{"film": "amorphous In–Zn oxide (In:Zn = 1:1)", "defect": "one added H", "method": "Plane-wave PAW DFT in VASP 6.6.1, with the potentials In_d, Ga_d_GW, Zn, O and H, at 450 eV, in a periodic amorphous cell of about 72 metal atoms, made self-consistent at the one k-point (¼, ¼, ¼). Each run begins with a rough one in PBEsol, which in a charged cell gives a BRMIX warning, as it starts from neutral atoms. Every run is a single point at a structure that r²SCAN relaxed in our DFT code, in a cell that a learned potential had quenched. A defect's structure is a minimum from a search about one site. It needn't be the lowest there, nor its charge the stable one. The cell has one defect for about 100 O, and a uniform background cancels any charge. Its O are matched to the perfect film's by the least movement, which also names any vacant site, and a distance from the defect is from the nearest of that site and its H. r²SCAN and LAK are meta-GGAs, and HSE06 is a screened hybrid. A hyperfine coupling, as ESR or ENDOR sees it, is between the cell's one unpaired electron and a nucleus, with the atoms at rest, scalar relativity and no spin–orbit coupling. It has an isotropic (Fermi contact) part and a dipolar one, and its principal values include both. The core's polarisation is included for O, and left out for the metals. The nuclear g-factors are 5.586 for ¹H, −0.758 for ¹⁷O, 1.231 for ¹¹⁵In, 1.344 for ⁶⁹Ga and 0.350 for ⁶⁷Zn, from PySCF's table. An atom's spin is that within its own sphere, so the atoms' spins add up to less than one, and H's small sphere holds only about 37% of a neutral H atom's. The spread is the share of the atoms over which the spin lies, by the participation ratio of their spins' sizes. The pattern's standard deviation is that in field of all the ESR lines together, resolved splittings included, from the couplings of all the cell's In, Ga and H, taken as those isotopes, over all directions, at a g of 2 and in a much greater field. It isn't one line's width, and where one nucleus gives most of it, ESR may see separate lines. In, Ga and Zn count as bonded to O within 2.65, 2.35 and 2.5 Å, and to H within 2.45, 2.2 and 2.25, and H to O within 1.3. Sites with no such form, which can be most of them, give no value. Two sites that lead to one form count once, and a quantity is over those that have it in all its methods.", "film's_making": "The film is modelled by 7 cubic, periodic and stoichiometric cells of 162 atoms, with no surface and no hydrogen of their own. A learned potential cooled each from a melt, at 10 K/ps from 1,900 to 700 K, at no pressure. 5 more of this film's cells were dropped for beginning to crystallise. r²SCAN relaxed the cells to zero pressure, though a cube keeps a shear stress of about 1 GPa, and aged them: it put a vacancy (neutral, and +2) or a proton at each O, or a hydride beside each metal atom, relaxed, undid that and relaxed again, and kept any form that was over 0.04 eV lower with no O–O or metal–metal bond. A wider search can still find lower ones. A sputtered or ALD film isn't made so, and its structure may differ.", "known_errors": "Such a form is almost never the stable one, and many sites have none. Of about 2,100, 99% lay over the mean of the two neighbouring charges in HSE06, and a neutral H atom by 1.7 to 3.2 eV. In eight small radicals in r²SCAN, each element's largest principal values were on average within 3% of those of PySCF with all electrons. In another, whose spin lies in a p orbital of O, r²SCAN's isotropic part there was 50% too large, and HSE06's 4%. At a Zn with spin in its d shell, the core's term that is left out can exceed the isotropic coupling. In six defects' cells in r²SCAN, four k-points moved the largest isotropic coupling by at most 3%, though in three the gap closed, so a larger cell, which wasn't tried, might not hold the electron so. LAK's and HSE06's values are at r²SCAN's structure, and would differ at their own. No second code has repeated a film.", "lab_check": "Against the largest principal values at ten nuclei, of interstitial Zn in ZnSe, H in CaF₂, muonium in MgO and the radicals ZnH, GaO and InO, HSE06's median miss was 5%, with eight within 30%, which passes our bars of 15% and three quarters. r²SCAN's was 5%, and LAK's 6%. But the only Ga and In among them, in GaO and InO, were 46 and 68% too small in HSE06, 30 and 44% in r²SCAN, and 10 and 12% in LAK. We found no measured coupling of a vacancy, or in a film.", "summary_of": "Hyperfine couplings", "density_g/cm³": 6.32, "cells": 7, "the standard deviation of the whole ESR pattern at charge 0 (with a neutral H atom or a hole on O), in mT": {"values": 10, "how_many_of_those_are_of_a_form_that": {"relaxes to another structure in HSE06, and ionises": 8}, "mean": {"r²SCAN": 17.2, "LAK": 16.9, "HSE06": 20.1}, "standard_deviation": {"r²SCAN": 4.2, "LAK": 3.5, "HSE06": 5.2}, "most": {"r²SCAN": 25.8, "LAK": 23.9, "HSE06": 29.7}}, "¹H's isotropic coupling at an H that isn't a hydroxyl's at charge 0 (with a neutral H atom or a hole on O), in MHz": {"values": 10, "how_many_of_those_are_of_a_form_that": {"relaxes to another structure in HSE06, and ionises": 8}, "mean": {"r²SCAN": 671, "LAK": 655, "HSE06": 793}, "standard_deviation": {"r²SCAN": 125, "LAK": 130, "HSE06": 109}, "least": {"r²SCAN": 454, "LAK": 438, "HSE06": 615}, "most": {"r²SCAN": 811, "LAK": 798, "HSE06": 920}}, "⁶⁷Zn's isotropic coupling at the metal with the most spin at charge 0 (with a neutral H atom or a hole on O), in MHz": {"values": 10, "how_many_of_those_are_of_a_form_that": {"relaxes to another structure in HSE06, and ionises": 8}, "mean": {"r²SCAN": -41, "LAK": -42, "HSE06": -46}, "standard_deviation": {"r²SCAN": 14, "LAK": 14, "HSE06": 16}, "least": {"r²SCAN": -65, "LAK": -63, "HSE06": -72}, "most": {"r²SCAN": -26, "LAK": -26, "HSE06": -28}}}